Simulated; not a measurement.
{"formula": "CaLa2ZrAs4", "space_group": "P2/m", "property": "band gap", "method": {"name": "HSE06, without phonons or spin–orbit coupling", "program": "dft", "known_error": "In our tests HSE06 closed several narrow gaps, of up to 0.3 eV, and an optical one of 0.75 eV. A zero can also be false where the real crystal has a lower symmetry."}, "values": {"band_gap_eV": 0.0}, "structure": {"cell": {"a": 7.186, "b": 4.182, "c": 7.292, "beta": 109.22}, "sites": [["Ca", "1a", 0, 0, 0], ["La", "1e", 0.5, 0.5, 0], ["La", "1g", 0.5, 0, 0.5], ["Zr", "1f", 0, 0.5, 0.5], ["As", "2m", 0.2257, 0, 0.7315], ["As", "2n", 0.2325, 0.5, 0.2591]], "relaxed_in": "r²SCAN+rVV10", "starting_structure": "a calculated one from the Alexandria database"}, "ground_state": {"method": "r²SCAN+rVV10", "program": "dft", "energy_above_hull_meV_per_atom": 65, "band_gap_eV": 0.0, "magnetic_order": "none"}, "notes_on_the_results": {"notes": ["The valence and conduction bands overlap, by at least 0.54 eV."]}, "run_times": {"this_property": ["HSE06 single point with band energies (8 atoms, 80 k-points, bands at 8 k-points): 32 s on 16 vCPUs (AMD EPYC)."]}}